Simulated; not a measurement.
{"step": "N2* → 2 N*", "face": "TiN(100)", "about": "Part of a network of reactions for the thermal atomic layer deposition of TiN on itself. The slab was cut from the crystal at rev-vdW-DF2's lattice (a = 4.230 Å), and is 6.4 Å thick, with its lowest 50% of atoms held and N and Ti outermost. In rev-vdW-DF2 it had the lowest surface energy of 6 endings with the film's own formula, of 6 low-index faces that aren't polar, each in its smallest cell. In rev-vdW-DF2's tests of this slab with Cl, CO and an adatom, a finer k-mesh than the energies' moved an energy of adsorption by up to 0.03 eV (1.4%), a wider cell (where the site was the same) by 0.010 eV (0.5%), and more held layers by 0.12 eV (6.2%), where the percentages are of those energies' mean size. Its low work function can bring the program's warning of density in the vacuum, but 7.5 Å more vacuum moved the energies of NH₃, NH₂ and Br by under 0.001 eV (0.1% of their binding). Vibrations are taken on a rigid slab, so by the reduced mass the stretch of a bond to one of its N, other than H's, can be a quarter or more too low.", "method": "Plane-wave PAW DFT in our DFT code. rev-vdW-DF2 made the structures and vibrations, from starts that learned potentials proposed, and r²SCAN+rVV10, optB88-vdW and RPBE are single points on those structures. optB88-vdW is close kin to rev-vdW-DF2, so their agreement shows little, and RPBE has no dispersion, so it binds large fragments too weakly. A star marks what is adsorbed. Each fragment is alone in its cell on a clean face, where a film that grows is crowded and rough. Energies are electronic, with no zero-point energy unless they say so. The slab is Ti48N48, with its lowest 48 atoms held, in a cell of 1.07 nm² by 22.5 Å, with a dipole correction. Its k-mesh is 2×2 shifted for structures and 3×3 for energies, which are extrapolated from a Gaussian smearing of 0.2 eV. Each energy had a search for lower electronic states. rev-vdW-DF2's also tested for a magnet, and the other methods have spin only where it found one. Wavenumbers are with the slab held still, so by the reduced mass the stretch of a bond to one of its atoms is too low, by up to about half where that atom is much the lighter. Reactants and products are each at their lowest found, and apart, from runs that aren't among those timed here. Free molecules and solids were relaxed in rev-vdW-DF2 too, in cells and meshes of their own, and each method has one cutoff for them and the slab. Atoms count as bonded within 1.22 times the sum of their covalent radii plus 0.1 Å, and hollows of different stacking aren't told apart.", "search": "The learned potential PET-MAD began 18 scans and 40 guesses with the bonds half made, and refined the lowest, which it also tried at 24 other places. Another learned potential climbed from 32 copies of the lowest tops. DFT tried 1 of the lowest paths, and a lower one may exist. Moves between sites and conformers are taken to be faster than the step. One calculator jumped between all these structures, which is the likely cause of any warning on its trajectory's energy.", "known_errors": ["Against 15 barriers of small molecules on Ru, Rh, Ir and NiAl, derived from measurements (three are those of functionals that match molecular beams, one of them RPBE), the mean absolute error was 0.41 eV (46% of the mean size) in rev-vdW-DF2, 0.50 (55%) in r²SCAN+rVV10, 0.35 (39%) in optB88-vdW and 0.16 (18%) in RPBE. On average rev-vdW-DF2 put the 7 from the gas 0.56 eV (77%) too low, the 5 splittings on the surface 0.29 eV (31%) too low and the 3 recombinations 0.28 eV (22%) too high. In rev-vdW-DF2, 29 differences between them of over 0.2 eV (0.87 on average) were 58% off, and 86% had the right sign. So rev-vdW-DF2 missed our pass mark (0.2 eV and 25%, with differences under 50% off and 85% right in sign). RPBE met it. Trends between faces are barely tested. No measured case had a halogen, a precursor or a large ligand, or was on Mo or a silicide.", "A random 162 steps were searched again on PET-MAD alone, about three times as hard and from another seed. In rev-vdW-DF2 its top was over 0.1 eV lower (about 14% of a typical barrier) in 24, and that much higher in 11. Only 10 of the lower ones were converged saddles that lead to the products, and those were at most 0.5 eV lower.", "As a test of the program alone, VASP made r²SCAN+rVV10 single points on the same structures for 1099 steps of smaller fragments without spin. Its barriers differed from our DFT code's by a mean 0.004 eV (0.6% of their mean size), and by at most 0.03."], "outcome": "The top is a saddle that was converged on DFT's forces, with a negative curvature along its mode. DFT relaxations from its two sides gave the structures before and after it. Those could stop at 0.05 eV/Å, so either may be a shelf and no true minimum.", "top_above_the_reactants_eV": {"rev-vdW-DF2": 3.58, "r²SCAN+rVV10": 3.59, "optB88-vdW": 3.6, "RPBE": 4.03, "range": "0.45 eV, 12% of their mean size (0.02 eV without RPBE)"}, "top_above_the_free_molecule_eV": {"rev-vdW-DF2": 3.12, "r²SCAN+rVV10": 3.05, "optB88-vdW": 3.08, "RPBE": 3.93, "range": "0.88 eV, 27% of their mean size (0.07 eV without RPBE)", "signs": "agree"}, "reaction_energy_eV": {"rev-vdW-DF2": 2.48, "r²SCAN+rVV10": 2.42, "optB88-vdW": 2.58, "RPBE": 2.89, "range": "0.47 eV, 18% of their mean size (0.16 eV without RPBE)", "signs": "agree"}, "rates": {"about": "By transition-state theory, at kT/h over the highest in free energy of the top and the two sides, with no tunnelling, diffusion or count of equivalent paths. Where two fragments meet, a constant is per site, and is to be multiplied by both coverages. The adsorbate's atoms vibrate harmonically on a rigid slab, with imaginary modes and those under 50 cm⁻¹ raised to that, which understates the entropy of what is loosely bound.", "°C": [200, 300, 400], "forward": {"rev-vdW-DF2_zero_point_change_to_the_top_eV": -0.05, "rev-vdW-DF2_prefactor_over_the_top_at_300_°C_per_s": "2.3e+11", "log10_rate_constant_per_s": {"rev-vdW-DF2": [-26.2, -19.7, -15.1], "r²SCAN+rVV10": [-26.3, -19.7, -15.1], "optB88-vdW": [-26.4, -19.9, -15.2], "RPBE": [-31.0, -23.6, -18.4], "range": [4.8, 3.9, 3.3], "range_without_RPBE": [0.2, 0.2, 0.1]}}, "backward": {"rev-vdW-DF2_zero_point_change_to_the_top_eV": -0.04, "rev-vdW-DF2_prefactor_over_the_top_at_300_°C_per_s": "1.3e+13", "log10_rate_constant_per_s": {"rev-vdW-DF2": [1.7, 3.8, 5.2], "r²SCAN+rVV10": [1.1, 3.3, 4.8], "optB88-vdW": [2.6, 4.5, 5.8], "RPBE": [1.4, 3.5, 4.9], "range": [1.5, 1.2, 1.0], "range_without_RPBE": [1.5, 1.2, 1.0]}}, "from_the_gas": {"about": "Of an ideal gas that is trapped at every collision, and then either leaves or takes this step, on 15 sites a nm².", "collisions_per_site_and_s_at_10_Pa": [15000.0, 14000.0, 13000.0], "log10_chance_per_collision": {"rev-vdW-DF2": [-36.7, -30.9, -26.7], "r²SCAN+rVV10": [-36.0, -30.3, -26.2], "optB88-vdW": [-36.4, -30.6, -26.5], "RPBE": [-45.4, -38.1, -32.9], "range": [9.4, 7.8, 6.7], "range_without_RPBE": [0.7, 0.6, 0.5]}}}, "in_rev-vdW-DF2": {"apart": {"N2*": "N to 1 Ti", "N*": "N to 1 N and 2 Ti"}, "along_the_path": {"before": {"eV_against_the_top_on_the_structures_mesh": -0.48, "parting_N1–N2_Å": 1.47, "bonded": "N to 1 N and 4 Ti; N to 2 Ti"}, "top": {"eV_against_the_top_on_the_structures_mesh": 0.0, "parting_N1–N2_Å": 2.04, "bonded": "N to 1 N and 2 Ti; N to 2 Ti"}, "after": {"eV_against_the_top_on_the_structures_mesh": -0.25, "parting_N1–N2_Å": 2.62, "bonded": "N to 1 N and 2 Ti; N to 2 Ti"}}, "at_the_top": {"bonds_to_the_slab_Å": {"N1–N(s)": [1.35], "N1–Ti(s)": [2.19, 2.19], "N2–Ti(s)": [1.97, 1.97]}, "bader_charge_e": -1.46, "bader_charges_e": {"N1": -0.56, "N2": -0.9}, "work_function_eV": {"clean": 3.17, "with_it": 3.87}, "d_band_centre_of_the_bonded_atoms_when_clean_eV": 0.79, "largest_move_of_a_slab_atom_Å": 0.29, "wavenumbers_cm-1": "362i 249 281 413 550 753", "structure_Å": "N1 0.00 0.00 1.05; N2 -1.12 -1.67 1.42; Ti(s) -0.70 1.73 -0.09; Ti(s) 1.87 0.02 -0.09; N(s) -0.21 -0.31 -0.25; Ti(s) -2.35 -0.92 0.08; Ti(s) 0.05 -2.52 0.08"}}, "notes": ["No barrier was sought between the gas and its adsorbed state."], "run_times": ["a search for a fragment's poses with the learned potential PET-MAD (98 atoms): 97 s on 16 vCPUs (AMD EPYC).", "a search for a step's saddles with the learned potential PET-MAD (98 atoms): 724 s on 16 vCPUs (AMD EPYC).", "rev-vdW-DF2 search for a saddle and its ends in our DFT code, with the learned potential PET-MAD choosing the steps (98 atoms): 345 s on 16 vCPUs (Intel Xeon).", "rev-vdW-DF2 relaxation of a slab in our DFT code (96 atoms): 72 s on 16 vCPUs (Intel Xeon).", "rev-vdW-DF2 single point on a slab in our DFT code, with a search for lower electronic states, 3 runs (96 to 98 atoms): 50 to 342 s each on 16 vCPUs (AMD EPYC, Intel Xeon).", "r²SCAN+rVV10 single point on a slab in our DFT code, with a search for lower electronic states, 2 runs (96 to 98 atoms): 126 to 131 s each on 16 vCPUs (AMD EPYC).", "optB88-vdW single point on a slab in our DFT code, with a search for lower electronic states, 2 runs (96 to 98 atoms): 105 to 133 s each on 16 vCPUs (Intel Xeon).", "RPBE single point on a slab in our DFT code, with a search for lower electronic states, 2 runs (96 to 98 atoms): 47 s each on 16 vCPUs (AMD EPYC, Intel Xeon).", "searches for saddles and their ends with a learned potential, and not DFT (98 atoms): 18 s on one shared H100.", "rev-vdW-DF2 force constants of an adsorbate by finite differences in our DFT code (98 atoms): 132 s on 16 vCPUs (AMD EPYC)."]}